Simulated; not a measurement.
{"formula": "Mn2TiO6", "space_group": "P-31m", "property": "lattice thermal conductivity", "of": {"temperature_K": 600}, "method": {"name": "the phonons' Boltzmann equation with three-phonon, four-phonon and isotope scattering but none by spins, and wave-like tunnelling between branches, on forces from r²SCAN+U", "program": "The DFT code, phono3py 4.13 and FourPhonon 1.3, with our own scripts for the force constants", "known_error": "In our test of r²SCAN near 300 K on 44 crystals that are bonded in three dimensions, it lay typically 13% above single crystals' measured values and 50% above polycrystals', and one in ten was off by a factor of 2. None of those was a metal or a magnet, or held hydrogen."}, "notes": ["The crystal is taken as perfectly ordered, and any mixing of its elements on one kind of site, as in a solid solution, would usually lower the conductivity, and greatly if their masses differ widely.", "The conductivity is a mean over directions, for the perfect lattice as it is at 0 K, whether or not that survives to this temperature.", "The force constants were fitted to the forces in 52 randomly displaced supercells, with Born charges found by perturbation theory with PBEsol+U, on the crystal as relaxed in that, with a U of 3.9 eV on Mn.", "The forces are those of the antiferromagnetic state that was calculated, at 0 K. Heat that the spins carry is left out, and so is their scattering of phonons. That scattering would lower the lattice's part, above all where the spins are disordered. In our test at 300 K, MnF₂, MnO and MnTe, and NiO and Fe₂O₃ with a U, came out at 0.7 to 1.4 times their measured conductivities, but Cr₂O₃ at 3.4 times.", "The strongest bonds set the cubic forces' share, which says little of a loosely held atom.", "The carriers' medians are weighted by the heat that each mode carries, and that of the free path needn't be the product of the other two. These medians follow whichever modes still carry the heat, so more scattering can raise them.", "Branches are counted from the lowest at each wavevector.", "The phonons' mesh has 1,331 wavevectors, and a listed mode's share of the heat is that of all its equivalent wavevectors together. The modes nearest Γ also stand for the longer waves that the mesh misses, so their shares, and those of the lowest frequencies, depend on the mesh.", "Tunnelling between branches is in the conductivity, and is left out of the shares of the heat and of the medians.", "The heat capacity and the diffusivity too are the vibrations' alone.", "Wavevectors q are in the reciprocal axes of the conventional cell.", "The remaining notes are on the crystal's structure and ground state.", "In our tests on oxides, the gap in r²SCAN with a U missed measured ones by 0.5 eV on average, and was about as often too wide as too narrow.", "r²SCAN+U can choose the wrong magnetic order, or give one to a crystal that really has none."], "values": {"conductivity_W_per_m_K": 7.2, "conductivity_by_axis_W_per_m_K": {"a": 7.6, "b": 7.6, "c": 6.5}, "isotopically_pure_conductivity_W_per_m_K": 7.3, "conductivity_in_100_nm_grains_W_per_m_K": 5.7, "conductivity_by_axis_within_one_100_nm_grain_W_per_m_K": {"a": 6.0, "b": 6.0, "c": 5.2}, "frequency_below_which_heat_is_carried_in_100_nm_grains_cm-1": {"50%": 147, "90%": 381}, "percent_of_heat_by_the_lowest_three_branches_in_100_nm_grains": 66, "lattice_thermal_diffusivity_mm2_per_s": 1.8, "isochoric_heat_capacity_MJ_per_m3_K": 3.96, "heat_carriers": {"median_free_path_nm": 14, "median_speed_km_per_s": 4.5, "median_lifetime_ps": 2.7, "percent_of_heat_capacity_that_carries_half_the_heat": 1.0}, "frequency_below_which_heat_is_carried_cm-1": {"50%": 121, "90%": 332}, "percent_of_heat_by_frequency_cm-1": {"0 to 50": 14, "50 to 100": 26, "100 to 150": 22, "150 to 200": 11, "200 to 250": 9, "250 to 300": 5, "300 to 350": 4, "350 to 400": 3, "400 to 450": 2, "over 450": 5}, "percent_of_heat_by_branch": {"1": 33, "2": 17, "3": 24, "4": 4, "5": 4, "6": 3, "7 to 27": 16}, "modes_that_carry_the_most_heat": [{"branch": 1, "at": "q = (1/11, 0, 1/11)", "equivalent_wavevectors": 12, "frequency_cm-1": 47, "speed_km_per_s": 4.5, "lifetime_ps": 33, "percent_of_heat": 7.0}, {"branch": 3, "at": "q = (1/11, 0, 0)", "equivalent_wavevectors": 6, "frequency_cm-1": 68, "speed_km_per_s": 9.2, "lifetime_ps": 12, "percent_of_heat": 6.1}, {"branch": 1, "at": "q = (1/11, 0, 0)", "equivalent_wavevectors": 6, "frequency_cm-1": 38, "speed_km_per_s": 5.2, "lifetime_ps": 28, "percent_of_heat": 4.3}, {"branch": 3, "at": "q = (0, 0, 1/11)", "equivalent_wavevectors": 2, "frequency_cm-1": 57, "speed_km_per_s": 8.0, "lifetime_ps": 20, "percent_of_heat": 2.7}, {"branch": 3, "at": "q = (1/11, 0, 1/11)", "equivalent_wavevectors": 12, "frequency_cm-1": 93, "speed_km_per_s": 8.9, "lifetime_ps": 3.1, "percent_of_heat": 2.5}, {"branch": 2, "at": "q = (1/11, 0, 1/11)", "equivalent_wavevectors": 12, "frequency_cm-1": 55, "speed_km_per_s": 5.3, "lifetime_ps": 6.3, "percent_of_heat": 1.8}, {"branch": 2, "at": "q = (1/11, 0, 0)", "equivalent_wavevectors": 6, "frequency_cm-1": 42, "speed_km_per_s": 5.6, "lifetime_ps": 8.1, "percent_of_heat": 1.5}, {"branch": 1, "at": "q = (1/11, 1/11, 0)", "equivalent_wavevectors": 6, "frequency_cm-1": 65, "speed_km_per_s": 4.9, "lifetime_ps": 13, "percent_of_heat": 1.4}], "heat_capacity_weighted_anharmonic_linewidth_percent_of_frequency": 2.8, "cubic_forces_at_classical_thermal_displacements_percent_of_harmonic": 18, "four_phonon_percent_of_heat_carrying_phonons_scattering": 10, "tunnelling_percent_of_conductivity": 8}, "structure": {"cell": {"a": 4.78, "c": 4.326}, "sites": [["Mn", "2c", "1/3", "2/3", 0], ["Ti", "1b", 0, 0, 0.5], ["O", "6k", 0.3402, 0, 0.2388]], "relaxed_in": "r²SCAN+U (U = 1.7 eV on Mn and 1.4 eV on Ti)", "starting_structure": "a calculated one from the Open Quantum Materials Database"}, "ground_state": {"method": "r²SCAN+U", "program": "dft", "energy_above_hull_meV_per_atom": 27, "magnetic_order": "antiferromagnetic"}, "notes_on_the_results": {"notes": ["The conductivity would be 10% higher without four-phonon scattering, and 1% higher in the relaxation-time approximation.", "Our own correction for the longest sound waves, which phono3py's mesh samples poorly, gives 11% of the conductivity.", "The grains' walls are taken to scatter every phonon. The conductivity in grains includes 0.62 W/(m K) of tunnelling, which was calculated again with the walls' scattering added to the modes' widths. The values by axis within one grain include tunnelling.", "Tunnelling isn't calculated again for the mean values without four-phonon scattering and with one isotope of each element, but is held at 0.62 W/(m K).", "By the fitted force constants, the lowest optical mode at Γ is 222 cm⁻¹, moving the atoms mostly along c, with 71% of its kinetic energy on Ti and 28% on O; and the lowest mode of the waves that double the cell, at L, is 133 cm⁻¹, with 44% of its kinetic energy on Ti, 43% on Mn and 13% on O. A mode can be low because its atoms are heavy, so these shares needn't show which atom is held most loosely.", "A separate calculation of its harmonic spectrum, by frozen waves, found no imaginary mode at its own wavevectors."]}, "run_times": {"this_property": ["Drawing of randomly displaced supercells: 2 s on 4 vCPUs (AMD EPYC).", "r²SCAN+U single point, 56 runs (spin-polarised): from 13 s (54 atoms, 2×2×2 k-mesh) to 2.3 min (90 atoms, 30 k-points) on 16 vCPUs, summing to 33 min.", "PBEsol+U single point, 2 runs (18 atoms, spin-polarised): 9 s (75 k-points) and 15 s (320 k-points) on 4 vCPUs (AMD EPYC).", "PBEsol+U relaxation (18 atoms, 75 k-points, spin-polarised, 6 steps): 17 s on 4 vCPUs (AMD EPYC).", "PBEsol+U single point with band energies, 3 runs (18 atoms, 320 k-points, spin-polarised): from 13 s (bands at 47 k-points) to 14 s (bands at 69 k-points) on 16 vCPUs (AMD EPYC), summing to 40 s.", "PBEsol+U DFPT permittivity and Born charges with their ground state (18 atoms, 196 k-points, further k-points of its own for the field's response, spin-polarised): 45 s on 16 vCPUs (AMD EPYC).", "phono3py and FourPhonon, phonon Boltzmann transport with three-phonon scattering and randomly sampled four-phonon processes, after a fit of force constants to given forces (9 atoms, 1,331 three-phonon q-points): 3.5 min on 16 vCPUs (Intel Xeon).", "Together these used 10 vCPU-hours."]}}